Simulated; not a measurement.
{"formula": "Ti2RhAl", "space_group": "I4/mmm", "property": "orbital make-up of the electronic states", "method": {"name": "r²SCAN, with Löwdin's projections of the states", "program": "our DFT code", "known_error": "In our tests on 61 crystals, our DFT code and VASP agreed within 0.05 eV on a centre and 1 point on a share nine times in ten, but another choice of orbitals often changes a share by 10 to 60% of itself, and typically moves a centre by 0.1 eV, or by 0.3 for an early metal's d and 0.7 for a metal's p."}, "notes": ["Our DFT code projects the states on free atoms' orbitals, made orthogonal by Löwdin's method, and our own script averages over energy, so counts and shares are approximate.", "A shell's centre is the mean energy of the middle 80% of its filled states, over all its element's atoms, and its marks are the means around their 10% and 90% points. Its count includes its share of the bonds, so a formally empty shell has one too.", "Energies are from the Fermi level, and states are counted down to −12 eV, or −17 for Ti 3d and Al 3p. A shell may have gaps between its marks, so its centre is a mean and needn't be a level. Weight in a distant band can pull a mark far out, and the centre too.", "Densities of states are of both spins, and are converged to about 5%, except beside narrow peaks and in dips. Those at the Fermi level are averaged over about 0.1 eV, so beside a steep edge they take in its tail.", "The rest of the states lies in shells that aren't named, such as most elements' outer s, or in no orbital, as between the atoms. Most metals' empty p shells aren't projected on, so their neighbours' counts and shares take in part of that weight.", "The remaining notes are on the crystal's structure and ground state.", "r²SCAN can give a metal moments that are too large, or that the real one lacks, and can choose the wrong order."], "structure": {"cell": {"a": 4.24, "c": 13.612}, "sites": [["Ti", "4c", 0, 0.5, 0], ["Ti", "4e", 0, 0, 0.1319], ["Rh", "4d", 0, 0.5, 0.25], ["Al", "4e", 0, 0, 0.3596]], "relaxed_in": "r²SCAN", "starting_structure": "a calculated one from the Alexandria database"}, "values": {"filled_shells": {"Ti 3d": {"electrons_per_atom": 2.9, "centre_eV": -1.5, "lower_mark_eV": -4.0, "upper_mark_eV": -0.4}, "Rh 4d": {"electrons_per_atom": 8.4, "centre_eV": -3.37, "lower_mark_eV": -5.0, "upper_mark_eV": -1.7}, "Al 3p": {"electrons_per_atom": 2.4, "centre_eV": -3.07, "lower_mark_eV": -5.3, "upper_mark_eV": -0.8}}, "states_at_the_fermi_level_per_eV_per_atom": 0.5, "mean_states_per_eV_per_atom_in_ranges_from_the_fermi_level": {"−1.5 to 0 eV": 0.83, "−0.3 to 0 eV": 0.44, "0 to 0.3 eV": 0.59, "0 to 1.5 eV": 0.82}, "shares_at_the_fermi_level_percent": {"Ti 3d": 66, "Rh 4d": 16, "Al 3p": 10, "the rest": 7}, "states_at_the_fermi_level_per_eV_per_atom_of_its_element": {"Ti 3d": 0.66, "Rh 4d": 0.33, "Al 3p": 0.2}}, "ground_state": {"method": "r²SCAN", "program": "our DFT code", "energy_above_hull_meV_per_atom": 64, "magnetic_order": "antiferromagnetic"}, "notes_on_the_results": {"notes": ["Within 1.5 eV of the Fermi level the density of states, per eV and atom and averaged over about 0.1 eV, is highest (1.41) at −0.65 eV. It stays above half of that from −1.38 to −0.38 eV. Within 1.5 eV of the Fermi level it is lowest (0.42) at −0.15 eV."]}, "run_times": {"this_property": ["Our DFT code, r²SCAN single point with density of states (8 atoms, 9×9×9 k-mesh, 16×16×16 k-mesh for the density of states, spin-polarised): 2.5 min on 16 vCPUs (Intel Xeon)."]}}